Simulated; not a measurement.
{"formula": "VIr", "space_group": "P4/mmm", "property": "phonon spectrum", "method": {"name": "harmonic phonons by finite displacements in r²SCAN", "program": "Our DFT code for the forces and phonopy 4.13 for the interpolation, with our own scripts for the force constants and sums", "known_error": "In our tests of r²SCAN, 11 of 136 crystals with a measured structure had an imaginary mode, and in 7 crystals whose lowest mode was at 20i to 73i cm⁻¹, VASP's lay within 9 cm⁻¹ of it."}, "notes": ["The force constants are from frozen waves at 8 distinct wavevectors, on a superlattice that is at least 7 Å across.", "In its magnetic state the force constants repeat in a cell 2 times the primitive one, in which modes are counted.", "The electrons are smeared by 0.15 eV, which weakens any anomaly that comes from the Fermi surface.", "The modes are counted in a larger cell than the crystal's primitive one, and each wave holds several of the crystal's own. So Γ, the zone's boundary and a wave that doubles the cell are here the larger cell's, and no frequency counts as the crystal's value at one of those.", "The k-points can move a metal's low modes far: in our tests a denser mesh raised one by half in one metal, and made a large imaginary one real in another.", "The spectrum is that of this magnetic state, and weak moments that the real metal lacks could hide an instability.", "A negative frequency is an imaginary one.", "Wavevectors q are in the reciprocal axes of the conventional cell.", "The values leave out spin–orbit coupling.", "The remaining notes are on the crystal's structure and ground state.", "A real form can lie above another if it is made at high pressure or temperature. DFT can also misrank two forms, as r²SCAN puts rutile above anatase, and hcp Co above bcc.", "r²SCAN can give a metal moments that are too large, or that the real one lacks, and can choose the wrong order."], "caution": "Some of these results are doubtful; see the notes after them.", "structure": {"cell": {"a": 2.751, "c": 3.626}, "sites": [["V", "1a", 0, 0, 0], ["Ir", "1d", 0.5, 0.5, 0.5]], "relaxed_in": "r²SCAN", "starting_structure": "a calculated one from the Materials Project"}, "values": {"has_imaginary_modes": true, "most_imaginary_frequency_cm-1": -72, "most_imaginary_at": "q = (1/4, 1/4, 1/2), in the larger cell", "highest_frequency_cm-1": 317, "dispersion_in_the_larger_cell_cm-1": {"(ζ, 0, 0)": {"ζ = 0": [0, 0, 0, 79, 171, 171, 174, 176, 176, 231, 251, 261], "ζ = 1/8*": [42, 45, 77, 81, 161, 169, 177, 181, 184, 229, 239, 254], "ζ = 1/4*": [80, 81, 89, 139, 150, 152, 175, 208, 211, 217, 232, 257], "ζ = 3/8*": [99, 99, 104, 124, 161, 171, 174, 191, 241, 246, 264, 275], "ζ = 1/2": [104, 104, 108, 108, 174, 174, 184, 184, 254, 254, 286, 286]}, "(ζ, ζ, 0)": {"ζ = 0": [0, 0, 0, 79, 171, 171, 174, 176, 176, 231, 251, 261], "ζ = 1/16*": [33, 34, 53, 80, 167, 172, 174, 176, 179, 230, 243, 257], "ζ = 1/8*": [60, 65, 82, 101, 162, 164, 176, 179, 192, 222, 227, 247], "ζ = 3/16*": [78, 85, 93, 138, 148, 162, 172, 190, 197, 205, 223, 230], "ζ = 1/4": [85, 85, 121, 121, 162, 162, 174, 174, 210, 210, 216, 216]}, "(0, 0, ζ)": {"ζ = 0": [0, 0, 0, 79, 171, 171, 174, 176, 176, 231, 251, 261], "ζ = 1/8*": [37, 37, 56, 83, 176, 176, 177, 177, 184, 243, 255, 265], "ζ = 1/4*": [63, 64, 93, 93, 178, 178, 188, 192, 205, 263, 274, 274], "ζ = 3/8*": [77, 79, 101, 112, 179, 179, 202, 207, 224, 271, 284, 305], "ζ = 1/2": [80, 83, 105, 118, 179, 179, 208, 214, 231, 275, 288, 317]}}, "density_of_states": {"bin_width_cm-1": 20, "percent_of_modes": [0, 1, 3, 6, 11, 6, 6, 11, 15, 7, 8, 14, 8, 3, 1, 0], "percent_imaginary": 0.7}, "mean_frequency_cm-1": null, "zero_point_energy_meV_per_atom": null, "vibrational_entropy_J_per_K_mol_atoms": null, "isochoric_heat_capacity_J_per_K_mol_atoms": null}, "ground_state": {"method": "r²SCAN", "program": "our DFT code", "energy_above_hull_meV_per_atom": 42, "magnetic_order": "antiferromagnetic"}, "notes_on_the_results": {"notes": ["The imaginary modes weren't calculated again with more k-points, although too few can make one where the bands are steep.", "There are imaginary modes at 2 of the 8 wavevectors that were calculated. The lowest calculated mode is 72i cm⁻¹ at q = (1/4, 1/4, 1/2). It has 58% of its kinetic energy on Ir and 42% on V. V moves furthest. So in r²SCAN the crystal would distort at 0 K, but that functional can invent such a mode in a magnetic metal. In our test it gave a stable ferromagnet (hcp Co) a mode of about 250i cm⁻¹ in two codes, where PBEsol has a real one at 266 cm⁻¹.", "At Γ the optical modes are at 79, 171, 171, 174, 176, 176, 231, 251 and 261 cm⁻¹.", "On the zone's boundary, where a wave doubles the cell, the lowest mode at each point is 72i cm⁻¹ at q = (1/4, 1/4, 1/2), 48 cm⁻¹ at q = (1/2, 0, 1/2), 80 cm⁻¹ at q = (0, 0, 1/2), 82 cm⁻¹ at q = (1/4, 1/4, 0) and 104 cm⁻¹ at q = (1/2, 0, 0).", "The sums over the modes don't count as values, since they need every mode to be real. With every imaginary mode, which is 0.7% of all, taken as a real one of the same size, the sums over the zone give a mean frequency of 164 cm⁻¹, a zero-point energy of 30.5 meV per atom, and at 298 K an entropy of 33.8 and a heat capacity of 23.5 J/(K·mol of atoms).", "The forces are those of its calculated antiferromagnetic order at 0 K.", "The dispersion's lines are in the reciprocal axes of the conventional cell, and run from Γ up to the wave that doubles the cell in which modes are counted, so each point also has the modes that are folded onto it. A point with * is interpolated, which is least sure for the lowest branches, and can make a real mode imaginary. On a superlattice under 10 Å across, a low mode with * can be off by half or more, as one was in our test of HfVGe. The moments make some equivalent directions unlike. Each line is only one of those, and its indices don't say which.", "The remaining notes are on the crystal's structure and ground state.", "The crystal lies 42 meV per atom above another structure of this formula, a measured one (COD 2310206) in space group Cmmm.", "In its magnetic order, a distortion shifts atoms by up to 0.02 Å, which is averaged out in the structure that is given."]}, "run_times": {"this_property": ["Our DFT code, r²SCAN single point, 19 runs (spin-polarised): from 20 s (8 atoms, 1,280 k-points) to 4.1 min (16 atoms, 640 k-points) on 16 vCPUs (AMD EPYC), summing to 37 min.", "phonopy, phonon spectrum and thermal properties from given force constants (4 atoms): 1 s on 4 vCPUs (Intel Xeon).", "phonopy, phonon density of states from given force constants (4 atoms): 1 s on 4 vCPUs (Intel Xeon).", "phonopy, phonon dispersion from given force constants (4 atoms): 1 s on 4 vCPUs (Intel Xeon).", "Together these used 9.7 vCPU-hours."]}}